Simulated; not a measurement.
{"material": "amorphous SiO₂/largely crystalline HfO₂ with an oxide layer of 75% Li and 25% Mo", "family": "dipole layers between amorphous silica and largely crystalline hafnia", "design": {"dopant": "Mo", "codopant": "Li", "share": 75}, "added_cations_1e14_per_cm2": {"Li": 5.44, "Mo": 1.81}, "method": "Learned potentials made this structure. NEP89 quenched the two films, and PET-MAD relaxed them, and then, with every mass set to 25 u, melted the middle of the stack at 5000 K, held it at 3200 K for 4.5 ps, cooled it to 1400 K in 9 ps and then to 100 K, and relaxed it. r²SCAN at 500 eV (PAW, Γ point, dipole correction) then relaxed it for up to 12 steps, towards 0.12 eV/Å. Atoms tagged 0 stayed where the potentials put them, and those tagged 2 moved as one body. The undoped stacks' and crystalline oxides' values were calculated beforehand in the DFT code, with the same PAW files. A threshold shift is the vacuum step of a blank, which is the same stack with a layer of HfO₂, less this stack's.", "check_against_measurements": "This method missed its check: for six elements, differences between mean shifts were 0.32 V off, where 0.25 was allowed and predicting no change gives 0.44. That supports a large change's direction, and not its size. The other quantities are unchecked. No measured shift was compared for Li. No measured shift was compared for Mo.", "limits": "There is no silicon channel, gate metal or fixed charge, and the layer was put at the interface by hand. The potentials have no explicit long-range electrostatics. PET-MAD's energies favour large dipoles more than r²SCAN's do, so it probably exaggerates differences between layers. The slab's free faces can set its gap. The melt's height is fixed by an assumed volume for each oxide, which the added thickness mostly repeats.", "note": "This is one small glass. Its step scatters from glass to glass by 0.6 to 1.2 V, depending on the layer, so only the mean of many is a prediction. A state's shares are as the DFT code divides it among the atoms, and another division would give other shares.", "zero_of_the_shifts": "The blank only adds HfO₂ to HfO₂, which should shift nothing, yet its vacuum step lies 0.26 ± 0.05 V from that of the stack with no layer, for an unknown cause. So the zero of these shifts is unsure by about that much, and those from the blank were mostly more negative than the measured ones.", "threshold_shift_of_all_cells_V": {"mean": -0.818, "standard_error": 0.082, "cells": 128, "mean_from_the_stack_with_no_layer": -0.553}, "r2SCAN": {"vacuum_step_hafnia_less_silica_eV": -1.052, "slab_gap_eV": 2.575, "highest_filled_state_shares": {"Si": 0.03, "O": 0.93, "Hf": 0.01, "Li": 0.02, "Mo": 0.01}, "lowest_empty_state_shares": {"Si": 0.01, "O": 0.37, "Hf": 0.04, "Li": 0.0, "Mo": 0.58}, "threshold_shift_V": -0.488, "largest_force_left_eV_per_angstrom": 0.092, "dopants": {"Li": {"effective_coordination_number": 3.36, "oxygen_bond_angstrom": 1.96, "share_of_its_oxygens_on_Si": 0.33, "share_of_its_oxygens_on_Hf": 0.61}, "Mo": {"effective_coordination_number": 4.34, "oxygen_bond_angstrom": 1.829, "share_of_its_oxygens_on_Si": 0.45, "share_of_its_oxygens_on_Hf": 0.45}}, "Si_O_Si_bridges": 44, "oxygens_on_one_Si": 8, "O_O_bonds": 0}, "structure_from_the_learned_potentials": {"cell_angstrom": [10.5, 10.5, 29.0], "elements": "Si O Si O O O O Si Si Si O Si Si O O O O O Si O O O Si Si O O Si O O Si Si O Si O O O O O Si O O Si O O O O O Si Si O O O O Si Si O O O O O O Si Si O O O O Si O Si O O O Hf Hf O Hf Hf O Hf Hf O O O O O O O O O Hf Hf Hf O O O O O O O Hf Hf Hf Hf O O O O Hf O O O Hf O O Hf O O O O O Hf O O O O O Hf O O O O Hf O Hf Hf Hf Hf O O O O O Hf Li O O Li O O O O Li Mo O Li O Li Li O Mo", "tags": "11111001000011011001110101010110000100111000010100101100000111001011101122211121121121111122211112121112121211111212221211212212111211111211122111111111111111111", "positions_angstrom": [[6.411, 6.832, 9.895], [9.887, 2.095, 11.359], [1.727, 4.343, 10.851], [2.594, 5.387, 13.62], [7.161, 0.366, 9.88], [4.228, 0.771, 6.233], [3.615, 0.023, 8.588], [0.053, 6.759, 10.357], [8.544, 1.323, 6.349], [1.654, 8.799, 6.854], [7.317, 7.693, 6.33], [6.32, 3.353, 6.385], [8.051, 6.688, 12.112], [7.622, 3.197, 10.146], [10.498, 6.438, 8.774], [6.842, 5.972, 11.25], [9.068, 7.013, 10.907], [3.289, 8.769, 6.684], [4.272, 9.977, 7.203], [6.489, 8.343, 10.477], [0.636, 10.262, 12.3], [7.533, 8.149, 12.752], [1.027, 1.058, 6.065], [6.112, 3.015, 9.461], [3.034, 5.487, 8.25], [5.344, 1.957, 10.457], [7.544, 6.204, 6.973], [0.985, 8.003, 10.809], [8.376, 9.32, 8.214], [6.312, 0.849, 11.155], [8.357, 2.667, 11.529], [3.107, 3.1, 7.359], [0.102, 6.146, 7.195], [7.594, 2.522, 5.801], [7.888, 10.376, 5.933], [0.049, 7.849, 13.242], [9.104, 5.886, 6.666], [1.35, 9.315, 8.395], [1.872, 3.988, 13.634], [9.752, 10.401, 10.101], [0.535, 5.396, 11.103], [2.081, 4.222, 7.895], [1.308, 1.248, 7.67], [0.946, 4.78, 6.887], [2.177, 1.953, 5.286], [1.805, 3.334, 12.11], [8.712, 1.345, 7.994], [6.088, 8.616, 12.055], [7.343, 9.203, 6.934], [6.665, 4.953, 6.393], [5.645, 10.18, 12.022], [1.139, 9.95, 5.806], [4.945, 7.794, 12.818], [4.038, 5.434, 9.505], [8.544, 0.18, 9.118], [5.803, 9.532, 7.325], [6.145, 2.661, 7.864], [0.892, 7.412, 6.545], [7.179, 6.339, 8.552], [8.588, 6.059, 13.497], [1.54, 3.707, 9.363], [0.252, 0.724, 11.063], [2.012, 0.276, 8.782], [4.918, 3.121, 5.548], [3.132, 5.214, 10.836], [10.025, 1.533, 5.704], [1.642, 0.887, 10.225], [1.056, 8.67, 12.322], [5.212, 4.34, 9.496], [3.613, 2.255, 6.059], [4.812, 6.817, 9.607], [2.571, 8.356, 12.816], [2.025, 9.722, 21.865], [9.031, 8.051, 22.995], [0.292, 5.614, 21.387], [2.47, 4.606, 17.328], [9.022, 2.694, 20.744], [1.826, 2.716, 16.721], [9.04, 4.625, 21.892], [3.87, 6.028, 17.358], [5.535, 8.165, 19.372], [7.281, 6.806, 23.123], [2.078, 7.249, 17.509], [7.298, 3.736, 20.326], [5.529, 1.659, 22.569], [2.017, 9.91, 18.145], [0.099, 6.937, 15.714], [7.371, 9.11, 19.486], [8.05, 4.707, 15.696], [5.439, 9.974, 18.029], [3.772, 0.323, 22.402], [7.273, 0.323, 22.414], [5.528, 8.059, 22.988], [3.811, 6.429, 19.373], [7.444, 7.433, 15.84], [9.099, 9.726, 14.793], [3.775, 9.069, 19.729], [3.783, 9.245, 23.705], [9.12, 9.913, 17.712], [9.031, 1.655, 22.585], [7.202, 0.571, 18.601], [9.038, 0.668, 16.022], [2.039, 8.085, 19.346], [3.792, 5.618, 21.385], [8.339, 3.818, 12.664], [2.03, 1.659, 22.567], [0.453, 6.333, 19.417], [2.02, 7.152, 21.188], [7.117, 6.045, 17.228], [3.723, 1.194, 20.563], [7.253, 1.185, 20.624], [5.581, 1.917, 18.866], [2.028, 2.743, 20.762], [5.542, 4.631, 21.882], [5.528, 7.372, 17.544], [0.27, 0.321, 22.412], [5.522, 7.151, 21.183], [3.781, 6.804, 23.126], [0.255, 4.492, 13.949], [0.277, 9.241, 23.714], [2.472, 9.411, 15.13], [0.247, 0.456, 18.672], [7.271, 9.244, 23.714], [0.394, 1.183, 16.702], [2.041, 4.629, 21.884], [0.282, 6.8, 23.132], [7.172, 6.453, 19.38], [7.296, 5.615, 21.385], [0.264, 3.706, 20.352], [3.701, 1.67, 16.886], [5.114, 9.59, 14.907], [5.53, 9.724, 21.853], [9.075, 7.77, 14.709], [0.181, 9.0, 19.587], [0.488, 5.782, 17.348], [9.008, 7.898, 19.268], [5.548, 2.735, 20.772], [2.027, 8.054, 22.994], [0.117, 3.992, 16.634], [1.89, 1.982, 18.775], [0.308, 1.153, 20.609], [9.034, 7.148, 21.187], [9.025, 9.718, 21.868], [3.742, 0.543, 18.587], [6.123, 8.735, 16.321], [3.882, 7.093, 15.44], [9.094, 2.365, 14.719], [5.26, 0.716, 15.986], [7.176, 1.032, 16.599], [2.182, 2.895, 14.746], [5.483, 4.818, 17.146], [9.078, 6.542, 17.776], [3.511, 6.464, 12.391], [9.053, 4.078, 14.385], [9.0, 1.734, 18.859], [1.499, 8.809, 16.54], [7.391, 1.528, 12.158], [5.076, 3.012, 17.426], [1.113, 6.476, 14.097], [3.789, 3.731, 20.333], [3.779, 8.537, 14.414]]}, "structure_after_r2SCAN": {"cell_angstrom": [10.5, 10.5, 29.0], "elements": "Si O Si O O O O Si Si Si O Si Si O O O O O Si O O O Si Si O O Si O O Si Si O Si O O O O O Si O O Si O O O O O Si Si O O O O Si Si O O O O O O Si Si O O O O Si O Si O O O Hf Hf O Hf Hf O Hf Hf O O O O O O O O O Hf Hf Hf O O O O O O O Hf Hf Hf Hf O O O O Hf O O O Hf O O Hf O O O O O Hf O O O O O Hf O O O O Hf O Hf Hf Hf Hf O O O O O Hf Li O O Li O O O O Li Mo O Li O Li Li O Mo", "tags": "11111001000011011001110101010110000100111000010100101100000111001011101122211121121121111122211112121112121211111212221211212212111211111211122111111111111111111", "positions_angstrom": [[6.381, 6.876, 9.869], [9.889, 2.196, 11.29], [1.744, 4.404, 10.832], [2.546, 5.547, 13.586], [7.195, 0.397, 9.918], [4.228, 0.771, 6.233], [3.615, 0.023, 8.588], [-0.0, 6.792, 10.348], [8.544, 1.323, 6.349], [1.654, 8.799, 6.854], [7.317, 7.693, 6.33], [6.32, 3.353, 6.385], [7.966, 6.662, 12.115], [7.64, 3.296, 10.134], [10.498, 6.438, 8.774], [6.724, 6.023, 11.256], [9.002, 6.926, 10.914], [3.289, 8.769, 6.684], [4.272, 9.977, 7.203], [6.452, 8.394, 10.437], [0.6, 10.39, 12.286], [7.477, 8.186, 12.703], [1.027, 1.058, 6.065], [6.145, 3.074, 9.454], [3.034, 5.487, 8.25], [5.382, 2.024, 10.455], [7.544, 6.204, 6.973], [0.833, 8.109, 10.771], [8.376, 9.32, 8.214], [6.371, 0.953, 11.177], [8.392, 2.837, 11.556], [3.107, 3.1, 7.359], [0.102, 6.146, 7.195], [7.594, 2.522, 5.801], [7.888, 10.376, 5.933], [-0.114, 8.024, 13.201], [9.104, 5.886, 6.666], [1.35, 9.315, 8.395], [1.758, 4.182, 13.586], [9.777, 10.448, 10.075], [0.59, 5.488, 11.092], [2.081, 4.222, 7.895], [1.308, 1.248, 7.67], [0.946, 4.78, 6.887], [2.177, 1.953, 5.286], [1.787, 3.428, 12.108], [8.712, 1.345, 7.994], [6.042, 8.696, 12.007], [7.343, 9.203, 6.934], [6.665, 4.953, 6.393], [5.692, 10.277, 12.026], [1.139, 9.95, 5.806], [4.856, 7.937, 12.766], [4.053, 5.466, 9.483], [8.544, 0.18, 9.118], [5.803, 9.532, 7.325], [6.145, 2.661, 7.864], [0.892, 7.412, 6.545], [7.179, 6.339, 8.552], [8.444, 6.17, 13.579], [1.538, 3.732, 9.365], [0.24, 0.829, 11.025], [2.012, 0.276, 8.782], [4.918, 3.121, 5.548], [3.168, 5.243, 10.82], [10.025, 1.533, 5.704], [1.651, 0.928, 10.207], [0.929, 8.785, 12.27], [5.239, 4.396, 9.449], [3.613, 2.255, 6.059], [4.793, 6.871, 9.533], [2.448, 8.435, 12.739], [1.745, 10.024, 21.777], [8.751, 8.353, 22.907], [0.012, 5.916, 21.299], [2.088, 4.877, 17.232], [8.743, 2.995, 20.666], [1.611, 2.94, 16.638], [8.761, 4.926, 21.804], [3.599, 6.256, 17.281], [5.261, 8.432, 19.262], [7.002, 7.108, 23.035], [1.807, 7.524, 17.409], [7.019, 4.036, 20.242], [5.25, 1.96, 22.481], [1.739, 10.2, 18.058], [-0.155, 7.213, 15.652], [7.093, 9.388, 19.41], [7.789, 4.905, 15.715], [5.174, 10.246, 17.937], [3.492, 0.625, 22.314], [6.994, 0.624, 22.326], [5.249, 8.361, 22.901], [3.531, 6.703, 19.282], [7.234, 7.678, 15.776], [8.816, 9.993, 14.707], [3.5, 9.35, 19.633], [3.504, 9.547, 23.617], [8.829, 10.213, 17.647], [8.752, 1.956, 22.497], [6.931, 0.855, 18.53], [8.749, 0.937, 15.941], [1.751, 8.37, 19.25], [3.512, 5.919, 21.297], [8.451, 4.01, 12.634], [1.751, 1.96, 22.479], [0.197, 6.64, 19.32], [1.74, 7.454, 21.1], [6.858, 6.277, 17.126], [3.441, 1.491, 20.483], [6.976, 1.488, 20.538], [5.296, 2.194, 18.787], [1.749, 3.044, 20.687], [5.262, 4.933, 21.794], [5.242, 7.614, 17.441], [-0.009, 0.622, 22.324], [5.242, 7.453, 21.095], [3.502, 7.106, 23.038], [0.19, 4.752, 13.824], [-0.003, 9.542, 23.626], [2.309, 9.641, 14.985], [-0.031, 0.75, 18.601], [6.991, 9.546, 23.626], [0.102, 1.508, 16.64], [1.761, 4.93, 21.796], [0.002, 7.102, 23.044], [6.888, 6.741, 19.289], [7.017, 5.917, 21.297], [-0.016, 4.014, 20.255], [3.43, 1.92, 16.802], [4.953, 9.769, 14.82], [5.251, 10.026, 21.765], [8.842, 8.042, 14.596], [-0.105, 9.292, 19.505], [0.222, 6.084, 17.24], [8.729, 8.179, 19.174], [5.267, 3.037, 20.691], [1.748, 8.356, 22.906], [-0.244, 4.333, 16.262], [1.625, 2.267, 18.698], [0.031, 1.462, 20.524], [8.755, 7.45, 21.099], [8.745, 10.02, 21.78], [3.483, 0.817, 18.528], [5.907, 8.95, 16.246], [3.647, 7.3, 15.373], [8.909, 2.598, 14.678], [5.005, 0.902, 15.91], [6.9, 1.352, 16.531], [2.027, 3.089, 14.716], [5.189, 5.053, 17.08], [8.809, 6.762, 17.721], [3.469, 6.566, 12.352], [9.029, 4.336, 14.544], [8.723, 2.038, 18.781], [1.335, 9.133, 16.438], [7.422, 1.677, 12.168], [4.958, 3.199, 17.228], [0.966, 6.624, 14.037], [3.507, 4.03, 20.255], [3.615, 8.723, 14.32]]}, "run_times": ["melt and quench of 2 cells with the learned potential PET-MAD, 64 runs (161 atoms): 2,026 to 5,312 s each on 4 vCPUs (AMD EPYC, Intel Xeon).", "r²SCAN relaxation, 128 runs (161 atoms): 101 to 1,311 s each on 16 vCPUs (AMD EPYC, Intel Xeon).", "HSE06 single point, 4 runs (161 atoms): 416 to 1,036 s each on 16 vCPUs (AMD EPYC, Intel Xeon)."]}